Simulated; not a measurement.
{"formula": "ScTaV2O6", "space_group": "R3", "property": "magnetic ordering temperature, exchange couplings and magnons", "method": {"name": "r²SCAN linear response, with a classical Monte Carlo", "program": "The DFT code and UppASD 6.0.2", "known_error": "On insulators it came within a fifth of the measured ordering temperature for 10 of 16 in our first test, but within a quarter for only 3 of 11 in a second, where it gave 0.5 to 5 times the measured one."}, "notes": ["The spins are turned slightly, with all the electrons free to relax, and the energy is mapped on E = −Σ J e·e over pairs of unit vectors, so a positive J favours parallel spins.", "The response is on a k-mesh of 196 points, with 112 empty bands and a smearing of 0.05 eV.", "The response leaves out the U with which the crystal was relaxed.", "The Curie–Weiss temperature is much rougher than an ordering temperature, and can have the wrong sign where couplings compete.", "A coupling's neighbours are the number of such pairs that an atom of its first site has, on average.", "With the same couplings, quantum spins S would have mean-field and Curie–Weiss temperatures (S + 1)/S times as large as these classical ones.", "An element's sites are numbered as they come in the structure.", "The values leave out spin–orbit coupling.", "The remaining notes are on the crystal's structure and ground state.", "In our tests on oxides, the gap in r²SCAN with a U missed measured ones by 0.5 eV on average, and was about as often too wide as too narrow.", "r²SCAN+U can choose the wrong magnetic order, or give one to a crystal that really has none."], "caution": "The crystal's structure or ground state is in some doubt; see the notes after the results.", "values": {"curie_temperature_K": 149, "mean_field_temperature_K": 215, "curie_weiss_temperature_K": -256, "model_keeps_the_order": true, "magnon_bandwidth_meV": 42, "mean_spins_with_what_they_induce_μB": {"V1": 2.8, "V2": 2.8}, "chief_couplings": [{"pair": "V1–V2", "distance_Å": 3.85, "neighbours": 6, "spins": "opposed", "J_meV": -10.1}, {"pair": "V2–V2", "distance_Å": 5.22, "neighbours": 6, "spins": "parallel", "J_meV": -0.6}, {"pair": "V1–V1", "distance_Å": 5.65, "neighbours": 6, "spins": "parallel", "J_meV": -1.0}]}, "structure": {"cell": {"a": 5.225, "c": 14.32}, "sites": [["Sc", "3a", 0, 0, 0], ["Ta", "3a", 0, 0, 0.4961], ["V", "3a", 0, 0, 0.2979], ["V", "3a", 0, 0, 0.7978], ["O", "9b", 0.0304, 0.6892, 0.5613], ["O", "9b", 0.0417, 0.3651, 0.0658]], "relaxed_in": "r²SCAN+U (U = 1 eV on V)", "starting_structure": "a calculated one from the Alexandria database"}, "ground_state": {"method": "r²SCAN+U", "program": "dft", "energy_above_hull_meV_per_atom": 6, "magnetic_order": "ferrimagnetic"}, "notes_on_the_results": {"notes": ["In this calculation it is an insulator.", "All of one atom's couplings add up to: V1 +54.6, V2 +56.3 meV. In such a sum each counts as positive where it favours this order. The model fades them out between 7 and 14 Å, and each sum is of the faded ones, though the chief couplings are given whole. In the model, parallel spins lie 61 meV per spin above this order, with the structure held.", "In the model this order is stable against every small turn, so no spiral, canting or other order lies lower.", "The magnons are from linear spin-wave theory without anisotropy, and long waves travel at 13 km/s.", "The remaining notes are on the crystal's structure and ground state.", "The lowest calculated mixture of competing phases rests on the fitted energy of V, with which that metal's compounds are usually off by 0.1 eV for each of its atoms, and seldom by over 0.3. Alloys and other metal-rich compounds of V are left out in r²SCAN+U, and one of them might lower the mixture.", "Its opposed V moments are equal, as in an antiferromagnet, and it counts as ferrimagnetic only because no symmetry relates their sites."]}, "run_times": {"this_property": ["r²SCAN single point (10 atoms, 5×5×5 k-mesh, spin-polarised, light settings): 7 s on 4 vCPUs (AMD EPYC).", "r²SCAN single point with exchange couplings (10 atoms, 196 k-points, spin-polarised): 68 s on 16 vCPUs (AMD EPYC).", "UppASD, classical Heisenberg Monte Carlo temperature scan with the model's ground state and spin waves (2 spins and 212 couplings per cell, supercells of some thousands of spins): 24 s on 16 vCPUs (AMD EPYC).", "Together these used 25 vCPU-minutes."]}}